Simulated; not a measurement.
{"formula": "Cs2TlSbF6", "space_group": "R3", "property": "refractive index and optical absorption", "method": {"name": "r²SCAN by independent particles, moved to HSE06's gap, without excitons, local fields, phonons or spin–orbit coupling", "program": "dft", "known_error": "In our tests on 54 crystals with direct gaps over 1.2 eV, it missed the refractive index measured below the gap by 3% on average, while Abbe numbers were about a quarter too high, and absorption near the edge was often only half the measured."}, "notes": ["If p, d or f levels of Tl and Sb form a band edge, spin–orbit coupling mixes them, which can shrink the spread between polarisations.", "The onsets share the error of HSE06's gap. In our tests on ten halides of Tl or Pb, HSE06 without spin–orbit coupling missed the measured gap by 0.3 eV on average, either way.", "In our tests on five halides of Tl or Pb, HSE06's gap with the coupling was 0.4 to 1.0 eV narrower than the measured one.", "The remaining notes are on the crystal's structure and ground state.", "Without spin–orbit coupling, the gap in r²SCAN of a halide of Tl or Pb is typically about 10% too narrow.", "With spin–orbit coupling a gap in r²SCAN is usually too narrow, so it needn't be nearer the real one than the gap without."], "caution": "Some of these results are doubtful; see the notes after them.", "structure": {"cell": {"a": 6.992, "c": 15.861}, "sites": [["Cs", "3a", 0, 0, 0], ["Cs", "3a", 0, 0, 0.4967], ["Tl", "3a", 0, 0, 0.2433], ["Sb", "3a", 0, 0, 0.7585], ["F", "9b", 0.1033, 0.3609, 0.8086], ["F", "9b", 0.1542, 0.7346, 0.3439]], "relaxed_in": "r²SCAN", "starting_structure": "a calculated one from the Alexandria database"}, "values": {"refractive_index_at_long_wavelengths": 1.67, "electronic_permittivity": 2.78, "refractive_index_at_589_nm": 1.7, "refractive_index_at_589_nm_by_polarisation": {"across c": 1.71, "along c": 1.68}, "birefringence_at_long_wavelengths": 0.021, "birefringence_at_589_nm": 0.026, "abbe_number": 30, "onset_of_direct_absorption_at_1_per_μm_eV": 4.99, "onset_above_band_gap_eV": 0.1, "onset_of_direct_absorption_at_10_per_μm_eV": 5.24, "direct_absorption_at_589_nm_per_μm": 0, "efficiency_of_an_ideal_solar_cell_0.5_μm_thick_by_direct_absorption_percent": 0.0}, "ground_state": {"method": "r²SCAN", "program": "dft", "energy_above_hull_meV_per_atom": 55, "magnetic_order": "none"}, "notes_on_the_results": {"notes": ["Every transition is moved up by 0.68 eV, which makes the least direct gap 4.99 eV, as in HSE06. The band gap in HSE06 is 4.89 eV, and without phonons nothing is absorbed between the two.", "The transition across r²SCAN's least direct gap, at Γ, is allowed: its Kane energy 2|p|²/m is 3.66 eV, as a mean over polarisations (5.5 across c and 0.00 along c). That is summed over the 2 transitions within about 0.03 eV of the lowest.", "Some polarisation reaches 1 per μm at 4.99 eV, and at 5.13 eV all of them do, a spread of 0.13 eV. By axis, it is first reached at 4.99 eV across c and 5.13 eV along c.", "Up to 12 eV, the mean ε₂, smoothed by 0.1 eV, has peaks of 3.1 at 5.8 eV, 2.5 at 6.3 eV and 2.3 at 8.3 eV.", "Spin–orbit coupling, which is left out, narrows the least direct gap by 0.46 eV, and may move the onsets by as much."]}, "run_times": {"this_property": ["HSE06 single point with band energies (10 atoms, 3×3×3 k-mesh, bands at 1 k-point): 13 s on 16 vCPUs (Intel Xeon).", "r²SCAN single point with independent-particle optics (10 atoms, 80 k-points, 87 bands, k·p interpolation between the k-points): 56 s on 4 vCPUs (Intel Xeon).", "r²SCAN single point with independent-particle optics (10 atoms, 80 k-points, 1 k-point for the optics, 22 empty bands): 25 s on 4 vCPUs (Intel Xeon).", "Together these used 8.9 vCPU-minutes."]}}